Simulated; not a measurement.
{"formula": "NaTl2UCl6", "space_group": "C2/m", "property": "effective masses", "method": {"name": "r²SCAN+U without spin–orbit coupling or phonons, as the bare bands' conductivity masses, averaged over each edge's carriers at 300 K", "program": "The DFT code and BoltzTraP2 26.3.1"}, "notes": ["A carrier's mass is the harmonic mean over directions.", "The distance to the next band is the least at one k-point, among the states within 0.1 eV of the edge.", "A density-of-states mass is that of one band with both spins which would hold as many carriers.", "The moments are held in their order, which a real crystal may have lost at 300 K. Another order, even of nearly the same energy, can halve or double a heavy mass.", "Values are capped at 50 mₑ. A heavier mass is only rough, and the interpolation's noise can make it far too light.", "These masses can depend strongly on the U, and with the same U two codes differed by a quarter in one of our tests. Real carriers in such a crystal may hop as small polarons, which are left out.", "In reality an actinide's 5f bands are much changed by spin–orbit coupling and by correlation, which are left out, so the figures for any edge that is made of them are only a rough guide.", "Coordinates of k are in the reciprocal axes of the conventional cell.", "The remaining notes are on the crystal's structure and ground state.", "The ground state's moments on uranium are the spins alone, without the orbital moments that spin–orbit coupling brings. The real moments on uranium, and their order, may be quite different, or they may vanish.", "In our tests on UO₂, CeO₂ and CeF₃, the gap in r²SCAN+U was about 1 to 3 eV too narrow (against the measured gaps in Chen and Kaltsoyannis, J. Phys. Chem. C 126, 11426, 2022; Lukens et al., Chemical Science, 2023; and Itoh et al., Journal of Luminescence, 2009).", "With spin–orbit coupling a gap in r²SCAN+U is usually too narrow, so it needn't be nearer the real one than the gap without.", "r²SCAN+U can choose the wrong magnetic order, or give one to a crystal that really has none."], "caution": "Some of these results are doubtful; see the notes after them.", "values": {"electron_mass_mₑ": 0.62, "electron_masses_by_direction_mₑ": {"at 8° from the normal to the bc plane": 0.45, "along b": 0.65, "at 8° from c": 0.96}, "electron_density_of_states_mass_mₑ": 0.49, "effective_density_of_conduction_states_at_300_K_per_cm3": 8.7e+18, "conduction_bottom_at": "zone-boundary point k = (1, 0, 0)", "distance_to_the_next_conduction_band_of_its_spin_eV": 0.87, "distance_to_the_conduction_bottom_of_the_other_spin_eV": 0.03, "hole_mass_mₑ": "over 50", "hole_masses_by_direction_mₑ": {"at 4° from c": "over 50", "along b": "over 50", "at 4° from the normal to the bc plane": "over 50"}, "hole_density_of_states_mass_mₑ": 20, "effective_density_of_valence_states_at_300_K_per_cm3": 2.3e+21, "valence_top_at": "near k = (0, 0.41, 0)", "distance_to_the_next_valence_band_of_its_spin_eV": 0.0, "distance_to_the_valence_top_of_the_other_spin_eV": 2.88}, "structure": {"cell": {"a": 13.043, "b": 7.536, "c": 7.696, "beta": 125.76}, "sites": [["Na", "2a", 0, 0, 0], ["Tl", "4i", 0.2543, 0, 0.7796], ["U", "2d", 0, 0.5, 0.5], ["Cl", "4i", 0.2509, 0, 0.3558], ["Cl", "8j", 0.0606, 0.2483, 0.808]], "relaxed_in": "r²SCAN+U (U = 1 eV on uranium)", "starting_structure": "a calculated one from the Alexandria database"}, "ground_state": {"method": "r²SCAN+U", "program": "dft", "energy_above_hull_meV_per_atom": 38, "magnetic_order": "ferromagnetic", "kind_of_order_is_decided_in_this_method": false}, "notes_on_the_results": {"notes": ["Holes, whose edge lies at a point near k = (0, 0.41, 0): 60 mₑ at 4° from c, 71 along b and 210 at 4° from the normal to the bc plane, with a harmonic mean of 84. Their density-of-states mass, that of one band with both spins which would hold as many carriers as all their valleys do, is 20.5 mₑ. At the edge's own wavevector, the next band of its spin lies 0.05 eV lower. Among the states within 0.1 eV of the edge, that vertical distance falls to zero. The other spin's edge lies about 2.88 eV lower.", "A check of the slopes at some points suggests that the interpolation makes the holes about 9% too heavy.", "The remaining notes are on the crystal's structure and ground state.", "The magnetic order is undecided, since the lowest states are too close to rank with confidence. The spins lie 7.5 Å or more apart and hardly couple, so they would be paramagnetic at all but the lowest temperatures."], "on_the_method": {"known_error": "We have no test on magnets or on bands as narrow as its holes', whose masses depend strongly on the functional and the U, and whose real carriers often hop as small polarons."}}, "run_times": {"this_property": ["r²SCAN+U single point with band energies, 7 runs (10 atoms, 128 k-points, spin-polarised): from 14 s (bands at 5 k-points) to 87 s (bands at 320 k-points) on 16 vCPUs, summing to 5.5 min.", "BoltzTraP2, band interpolation and Boltzmann transport (10 atoms, 5 bands, 378 irreducible k-points): 18 s on 4 vCPUs (AMD EPYC).", "Together these used 89 vCPU-minutes."]}}